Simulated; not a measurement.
{"material": "CaCd2", "space_group": "P6_3/mmc (194)", "method": "Plane-wave PAW DFT in our DFT code, on a perfect, fully ordered crystal, which may really be disordered, or stable only at another pressure or temperature. The main method, r²SCAN, relaxed it at 0 K within its space group, and searched its primitive cell for a lower electronic or magnetic state. Its Fermi surface is in r²SCAN, PBEsol, LAK (the meta-GGA of Lebeda, Aschebrock and Kümmel), HSE06 and r²SCAN with spin–orbit coupling, all from that structure and any moments, with no further search. Spin–orbit coupling is left out unless it's named. The interpolated bands were cut into sheets at a row of energies, for a thermal mean at 295 K, and Chambers's formula was summed over the electrons' semiclassical orbits on them, without magnetic breakdown. Except in any section on phonons, the scattering isn't calculated. Every state is assumed to have either the same mean free path λ or the same relaxation time, whose size then cancels from the weak-field Hall coefficient. In r²SCAN, PBEsol, LAK, HSE06 and r²SCAN with spin–orbit coupling the sheets are the program's coarser ones, since the run with the usual ones failed. The Hall tensors for assumed scattering in r²SCAN, PBEsol, LAK, HSE06 and r²SCAN with spin–orbit coupling, at 295 K, and any bands' parts of them, come instead from further runs, in which our own code summed the weak-field limit of Chambers's formula over the sheets' triangles, with no orbits. Those sheets were cut at the usual accuracy, though in PBEsol, LAK, HSE06 and r²SCAN with spin–orbit coupling without the program's optional refinement.", "definitions": "The Hall tensor R is that of E = (R B) × J, and is negative for electrons. Its mean is a third of its trace. The Hall density is 1/|eR|, from that mean, and counts the carriers only for a single round pocket. ρλ is the resistivity times an equal path, and its mean is that of the mean conductivity. The Hall mobility is the size of the mean R over the mean resistivity, so in an anisotropic metal it mixes directions. It's left out where the anisotropy is extreme, or puts it above the mobility for every choice of axes. The ballistic conductance is per area of the named plane. x lies along a, y in the plane of a and b, and z at right angles to both.", "tests": "Our tests, as shares of a Hall tensor's largest component (or of 0.5e-10 m³/C, if that is more), for assumed scattering: in the main method, finer meshes and sheets moved about 4,000 metals' tensors at 0 K by a median 0.3%, about one in 100 by over 10%, and the worst by 56%. Our own sum over the triangles stands in for the orbits where the usual sheets failed, where ρλ differs over tenfold between directions, or where the tensors at 0 and 295 K lie very far apart. In PBEsol, VASP with BoltzTraP2 repeated 131 cells of up to 8 atoms within a median 2.5% for equal paths and 5% for equal times, though a tenth were over about 20% off, and the worst 73%. The finer settings moved the mean transverse magnetoresistance at 100 T nm by a median 0.3% of itself and up to 20%, where it's over 0.001%. HSE06's k-mesh is twice as coarse as the others', and neither it nor the phonons' meshes were tested.", "lab_check": "Our Hall coefficients missed their lab check, which was fixed beforehand for equal paths. In 15 nonmagnetic compounds at room temperature, two of them silicides and none an aluminide, the main method's differed from the measured ones by a median 59%, with one sign wrong, and 5 of 14 elements' signs were wrong too. For equal times the compounds' differed by 57%, with no sign wrong. With the phonons' own scattering they differed by 39%, with no sign wrong, in the 14 that gave a value. Most of the measurements are of films or were read off figures, and three doubtful ones were left out. Other studies of three of our worst misses, which we looked for only afterwards, differ from those used by up to tenfold and lie nearer to ours, so these figures may overstate our errors up to twofold.", "series": ["The Ca–Cd system: Hall coefficients", "Crystals in P6_3/mmc with 4 Ca and 2+6 X in the primitive cell: Hall coefficients"], "with_the_phonons'_scattering": "Its phonons weren't calculated, so its stability is unchecked too.", "Hall_coefficient_at_295_K_for_assumed_scattering_1e-10_m3_C": {"r²SCAN": {"equal_mean_free_paths": {"field along a": 11.2, "field along c": 2.17, "mean": 8.18}, "equal_relaxation_times": {"field along a": 8.24, "field along c": 2.75, "mean": 6.41}}, "PBEsol": {"equal_mean_free_paths": {"field along a": 6.73, "field along c": 1.47, "mean": 4.97}, "equal_relaxation_times": {"field along a": 5.05, "field along c": 2.33, "mean": 4.14}}, "LAK": {"equal_mean_free_paths": {"field along a": 13.0, "field along c": 2.85, "mean": 9.61}, "equal_relaxation_times": {"field along a": 9.88, "field along c": 3.06, "mean": 7.6}}, "HSE06": {"equal_mean_free_paths": {"field along a": 13.8, "field along c": 3.14, "mean": 10.3}, "equal_relaxation_times": {"field along a": 10.1, "field along c": 3.04, "mean": 7.75}}, "r²SCAN with spin–orbit coupling": {"equal_mean_free_paths": {"field along a": 11.6, "field along c": 2.21, "mean": 8.46}, "equal_relaxation_times": {"field along a": 8.12, "field along c": 2.82, "mean": 6.36}}}, "its_mean_for_equal_paths": {"sign": "All 5 methods with a value have it positive, though they share that assumption.", "range_across_methods_1e-10_m3_C": 5.33, "as_percent_of_their_mean_size": 64.0}, "from_that_mean": {"r²SCAN": {"sign": "as of holes", "Hall_density_1e22_per_cm3": 0.763, "Hall_density_per_atom": 0.19, "Hall_mobility_for_each_nm_of_path_cm2_V_s": 4.42}, "PBEsol": {"sign": "as of holes", "Hall_density_1e22_per_cm3": 1.26, "Hall_density_per_atom": 0.313, "Hall_mobility_for_each_nm_of_path_cm2_V_s": 2.93}, "LAK": {"sign": "as of holes", "Hall_density_1e22_per_cm3": 0.649, "Hall_density_per_atom": 0.162, "Hall_mobility_for_each_nm_of_path_cm2_V_s": 4.98}, "HSE06": {"sign": "as of holes", "Hall_density_1e22_per_cm3": 0.609, "Hall_density_per_atom": 0.152, "Hall_mobility_for_each_nm_of_path_cm2_V_s": 5.35}, "r²SCAN with spin–orbit coupling": {"sign": "as of holes", "Hall_density_1e22_per_cm3": 0.737, "Hall_density_per_atom": 0.184, "Hall_mobility_for_each_nm_of_path_cm2_V_s": 4.49}}, "by_band_in_r²SCAN_for_equal_paths": {"about": "The bands near the Fermi level, upwards in energy, but for those with next to no part. Two that a screw axis sticks together on a face of the zone count as one.", "bands": [{"percent_of_the_conductivity": 2.4, "part_of_the_mean_Hall_coefficient_1e-10_m3_C": 0.875}, {"percent_of_the_conductivity": 66.7, "part_of_the_mean_Hall_coefficient_1e-10_m3_C": 10.3}, {"percent_of_the_conductivity": 30.1, "part_of_the_mean_Hall_coefficient_1e-10_m3_C": -2.55}, {"percent_of_the_conductivity": 0.8, "part_of_the_mean_Hall_coefficient_1e-10_m3_C": -0.402}]}, "magnetoresistance": {"about": "The rise of the resistivity in a field, in % and to no finer than 0.001, for equal paths. It depends only on the field times the path. A mean is over fields and currents along x, y and z. These values have no lab check.", "transverse_mean": {"r²SCAN": {"100 T nm": 4.4, "1000 T nm": 81.0}, "PBEsol": {"100 T nm": 4.8, "1000 T nm": 82.0}, "LAK": {"100 T nm": 4.6, "1000 T nm": 82.0}, "HSE06": {"100 T nm": 4.5, "1000 T nm": 84.0}, "r²SCAN with spin–orbit coupling": {"100 T nm": 4.5, "1000 T nm": 87.0}}, "longitudinal_mean": {"r²SCAN": {"100 T nm": 1.8, "1000 T nm": 22.0}, "PBEsol": {"100 T nm": 1.9, "1000 T nm": 23.0}, "LAK": {"100 T nm": 2.0, "1000 T nm": 24.0}, "HSE06": {"100 T nm": 1.8, "1000 T nm": 23.0}, "r²SCAN with spin–orbit coupling": {"100 T nm": 1.6, "1000 T nm": 20.0}}, "in_r²SCAN_at_100_T_nm": {"field along x": {"current along x": 1.8, "current along y": 3.2, "current along z": 6.1}, "field along y": {"current along x": 3.2, "current along y": 1.9, "current along z": 6.2}, "field along z": {"current along x": 3.9, "current along y": 3.9, "current along z": 1.8}}}, "Fermi_surface": {"r²SCAN": {"rho_lambda_1e-16_ohm_m2": {"along a": 18.6, "along c": 18.2, "mean": 18.5}, "mean_speed_1e5_m_s": 6.89, "ballistic_conductance_1e15_S_m2": {"(0001)": 0.365, "(10-10)": 0.382, "(11-20)": 0.401, "(10-11)": 0.406}}, "PBEsol": {"rho_lambda_1e-16_ohm_m2": {"along a": 17.5, "along c": 15.9, "mean": 16.9}, "mean_speed_1e5_m_s": 6.63, "ballistic_conductance_1e15_S_m2": {"(0001)": 0.419, "(10-10)": 0.411, "(11-20)": 0.433, "(10-11)": 0.441}}, "LAK": {"rho_lambda_1e-16_ohm_m2": {"along a": 19.3, "along c": 19.3, "mean": 19.3}, "mean_speed_1e5_m_s": 6.99, "ballistic_conductance_1e15_S_m2": {"(0001)": 0.347, "(10-10)": 0.369, "(11-20)": 0.386, "(10-11)": 0.39}}, "HSE06": {"rho_lambda_1e-16_ohm_m2": {"along a": 19.1, "along c": 19.2, "mean": 19.1}, "mean_speed_1e5_m_s": 7.85, "ballistic_conductance_1e15_S_m2": {"(0001)": 0.346, "(10-10)": 0.37, "(11-20)": 0.39, "(10-11)": 0.392}}, "r²SCAN with spin–orbit coupling": {"rho_lambda_1e-16_ohm_m2": {"along a": 18.7, "along c": 19.1, "mean": 18.8}, "mean_speed_1e5_m_s": 6.83, "ballistic_conductance_1e15_S_m2": {"(0001)": 0.351, "(10-10)": 0.378, "(11-20)": 0.396, "(10-11)": 0.4}}}, "at_0_K": {"Hall_coefficient_1e-10_m3_C": {"r²SCAN": {"equal_mean_free_paths": {"field along a": 14.2, "field along c": 3.58, "mean": 10.6}, "equal_relaxation_times": {"field along a": 9.27, "field along c": 3.29, "mean": 7.28}}}, "largest_change_of_a_component_with_finer_meshes_and_sheets_in_r²SCAN": {"equal_mean_free_paths": {"1e-10_m3_C": 0.059, "percent_of_the_largest_component": 0.4}, "equal_relaxation_times": {"1e-10_m3_C": 0.036, "percent_of_the_largest_component": 0.4}}}, "copper_calculated_likewise": {"Hall_coefficient_at_295_K_1e-10_m3_C": {"with_the_phonons'_scattering": {"r²SCAN": -0.399, "PBEsol": -0.389, "RPBE": -0.477}, "equal_mean_free_paths": {"r²SCAN": -0.357, "PBEsol": -0.358, "LAK": -0.35, "HSE06": -0.375}, "equal_relaxation_times": {"r²SCAN": -0.452, "PBEsol": -0.453, "LAK": -0.444, "HSE06": -0.472}}, "transverse_magnetoresistance_at_100_T_nm_percent": {"r²SCAN": 0.027, "PBEsol": 0.027, "LAK": 0.027, "HSE06": 0.028}}, "structure_in_r²SCAN": {"conventional_cell": {"lengths_A": [5.9939, 5.9939, 9.606], "angles_deg": [90.0, 90.0, 120.0]}, "primitive_vectors_A": [[5.9939, 0.0, 0.0], [-2.997, 5.1909, 0.0], [0.0, 0.0, 9.606]], "fractional_sites": [["Ca", 0.3333, 0.6667, 0.0599], ["Ca", 0.6667, 0.3333, 0.5599], ["Ca", 0.6667, 0.3333, 0.9401], ["Ca", 0.3333, 0.6667, 0.4401], ["Cd", 0.0, 0.0, 0.0], ["Cd", 0.0, 0.0, 0.5], ["Cd", 0.83, 0.6599, 0.25], ["Cd", 0.3401, 0.17, 0.25], ["Cd", 0.83, 0.17, 0.25], ["Cd", 0.17, 0.3401, 0.75], ["Cd", 0.6599, 0.83, 0.75], ["Cd", 0.17, 0.83, 0.75]]}, "run_times": ["r²SCAN relaxation of the crystal, with a search for lower electronic states, in our DFT code (12 atoms): 255 s on 32 vCPUs (Intel Xeon).", "r²SCAN Fermi sheets at 295 K, with their orbits in a magnetic field, in our DFT code, in which at least one calculation stopped for want of memory: 55 s on 16 vCPUs (AMD EPYC).", "r²SCAN Fermi sheets at 295 K, with their orbits in a magnetic field, in our DFT code (12 atoms): 59 s on 16 vCPUs (AMD EPYC).", "r²SCAN Fermi sheets at 0 K, with their orbits in a magnetic field, in our DFT code, 2 runs (12 atoms): 72 to 86 s each on 16 vCPUs (AMD EPYC, Intel Xeon).", "PBEsol Fermi sheets at 295 K, with their orbits in a magnetic field, in our DFT code, in which at least one calculation stopped for want of memory: 124 s on 16 vCPUs (Intel Xeon).", "PBEsol Fermi sheets at 295 K, with their orbits in a magnetic field, in our DFT code (12 atoms): 125 s on 16 vCPUs (AMD EPYC 9755).", "LAK Fermi sheets at 295 K, with their orbits in a magnetic field, in our DFT code, in which at least one calculation stopped for want of memory: 65 s on 16 vCPUs (AMD EPYC).", "LAK Fermi sheets at 295 K, with their orbits in a magnetic field, in our DFT code (12 atoms): 65 s on 16 vCPUs (AMD EPYC).", "HSE06 Fermi sheets at 295 K, with their orbits in a magnetic field, in our DFT code, in which at least one calculation stopped for want of memory: 117 s on 16 vCPUs (AMD EPYC).", "HSE06 Fermi sheets at 295 K, with their orbits in a magnetic field, in our DFT code (12 atoms): 59 s on 16 vCPUs (AMD EPYC).", "r²SCAN with spin–orbit coupling Fermi sheets at 295 K, with their orbits in a magnetic field, in our DFT code, in which at least one calculation stopped for want of memory: 491 s on 16 vCPUs (Intel Xeon).", "r²SCAN with spin–orbit coupling Fermi sheets at 295 K, with their orbits in a magnetic field, in our DFT code (12 atoms): 188 s on 16 vCPUs (AMD EPYC 9755).", "r²SCAN Fermi sheets at 295 K, for the sum over their triangles, in our DFT code (12 atoms): 536 s on 16 vCPUs (AMD EPYC).", "PBEsol Fermi sheets at 295 K, for the sum over their triangles, in our DFT code (12 atoms): 50 s on 16 vCPUs (Intel Xeon).", "LAK Fermi sheets at 295 K, for the sum over their triangles, in our DFT code (12 atoms): 83 s on 16 vCPUs (Intel Xeon).", "HSE06 Fermi sheets at 295 K, for the sum over their triangles, in our DFT code (12 atoms): 82 s on 16 vCPUs (AMD EPYC).", "r²SCAN with spin–orbit coupling Fermi sheets at 295 K, for the sum over their triangles, in our DFT code (12 atoms): 183 s on 16 vCPUs (Intel Xeon)."]}